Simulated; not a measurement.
{"formula": "MgRhF6", "space_group": "P312", "property": "lattice thermal conductivity", "of": {"temperature_K": 600}, "method": {"name": "the phonons' Boltzmann equation with three-phonon, four-phonon and isotope scattering but none by spins, and wave-like tunnelling between branches, on forces from r²SCAN", "program": "The DFT code, phono3py 4.13 and FourPhonon 1.3, with our own scripts for the force constants", "known_error": "Our test against measurement left out runs that failed such a check."}, "notes": ["The crystal is taken as perfectly ordered, and any mixing of its elements on one kind of site, as in a solid solution, would usually lower the conductivity, and greatly if their masses differ widely.", "The forces are those of the antiferromagnetic state that was calculated, at 0 K. Heat that the spins carry is left out, and so is their scattering of phonons. That scattering would lower the lattice's part, above all where the spins are disordered. In our test at 300 K, MnF₂, MnO and MnTe, and NiO and Fe₂O₃ with a U, came out at 0.7 to 1.4 times their measured conductivities, but Cr₂O₃ at 3.4 times.", "Wavevectors q are in the reciprocal axes of the conventional cell.", "The remaining notes are on the crystal's structure and ground state.", "r²SCAN can choose the wrong magnetic order, or give one to a crystal that really has none."], "caution": "Some of these results are doubtful; see the notes after them.", "values": {"conductivity_W_per_m_K": null}, "structure": {"cell": {"a": 4.826, "c": 4.605}, "sites": [["Mg", "1a", 0, 0, 0], ["Rh", "1d", "1/3", "2/3", 0.5], ["F", "6l", 0.0154, 0.344, 0.2537]], "relaxed_in": "r²SCAN", "starting_structure": "a calculated one from the Alexandria database"}, "ground_state": {"method": "r²SCAN", "program": "dft", "energy_above_hull_meV_per_atom": 15, "magnetic_order": "antiferromagnetic"}, "notes_on_the_results": {"notes": ["The conductivity isn't settled, since the fitted force constants miss the harmonic forces by 6.7%, where the limit is 5%. That is a failure of the fit, which in a magnet or a metal can come of the electrons changing their state as the atoms move.", "The fitted force constants miss the cubic forces by 32.2%, where the limit is 25%. That is a failure of the fit, which in a magnet or a metal can come of the electrons changing their state as the atoms move. The solution itself came to 3.10 W/(m K), as a mean over directions. That and the figures below may be far off, and count as no values. The force constants were fitted to the forces in 84 randomly displaced supercells, with Born charges found by perturbation theory with PBEsol+U, on the crystal as relaxed in that, with a U of 3.5 eV on Rh.", "By direction, the solution came to 2.67 W/(m K) in the plane of a and b, and 3.95 along c.", "The heat capacity is 3.37 MJ/(m³ K). In displacements as large as classical thermal motion's, the cubic forces are 26% of the harmonic ones. The strongest bonds set that figure, which says little of a loosely held atom. Over all the modes, most of which carry little heat, the phonons' widths are on average 5.8% of their frequencies. Four-phonon collisions make 14% of the scattering of those that carry the heat.", "Half of the heat is carried by phonons below 69 cm⁻¹, and nine tenths below 235, in a spectrum that reaches 666. Half is carried by free paths of over 11 nm, in modes that hold 1.2% of the heat capacity. Half is carried by phonons that are faster than 2.6 km/s, and half by those that live longer than 3.5 ps. These medians follow whichever modes still carry the heat, so more scattering can raise them.", "By frequency, in steps of 50 cm⁻¹ from zero, the shares of the heat are 31, 45, 7, 4, 4, 2, 1, 1 and 2%, with 4% above 450. By branch, counted from the lowest at each wavevector, the first 6 carry 31, 26, 25, 1, 1 and 3%, and the other 18 together 14%.", "These are the 8 modes with the largest shares of the heat on this mesh of 1,331 wavevectors, each with its number of equivalent wavevectors, its frequency, speed and lifetime, and their joint share: branch 3 at q = (1/11, 0, 0), ×6, 35 cm⁻¹, 4.7 km/s, 16 ps, 5.2%; branch 1 at q = (1/11, 0, 1/11), ×12, 26 cm⁻¹, 2.6 km/s, 22 ps, 3.8%; branch 3 at q = (1/11, 0, 1/11), ×12, 53 cm⁻¹, 5.1 km/s, 5.8 ps, 3.8%; branch 2 at q = (1/11, 0, 1/11), ×12, 29 cm⁻¹, 3.3 km/s, 11 ps, 3.0%; branch 1 at q = (1/11, 0, 0), ×6, 18 cm⁻¹, 2.4 km/s, 35 ps, 3.0%; branch 3 at q = (0, 0, 1/11), ×2, 35 cm⁻¹, 5.2 km/s, 20 ps, 2.6%; branch 2 at q = (1/11, 0, 0), ×6, 26 cm⁻¹, 3.5 km/s, 11 ps, 2.0%; branch 2 at q = (2/11, 0, 1/11), ×12, 47 cm⁻¹, 3.2 km/s, 7.2 ps, 1.4%. The modes nearest Γ also stand for the longer waves that the mesh misses, so their shares, and those of the lowest frequencies, depend on the mesh.", "It would be 14% higher without four-phonon scattering, the same with one isotope of each element, and the same by relaxation times. Tunnelling between modes gives 18% of it, or 0.56 W/(m K), which is left out of the shares of the heat above. Our own correction for the longest sound waves, which phono3py's mesh samples poorly, gives 9% of the conductivity. In grains of 100 nm, whose walls scatter every phonon, it is 2.67 W/(m K), or 86% as much. That includes 0.56 W/(m K) of tunnelling, which was calculated again with the walls' scattering added to the modes' widths. Of the heat in those grains, tunnelling aside, half is carried below 77 cm⁻¹ and nine tenths below 264, and the lowest three branches carry 78%. With tunnelling, the conductivity within such a grain is 2.26 W/(m K) along a, 2.26 along b and 3.49 along c. Tunnelling isn't calculated again for the mean values without four-phonon scattering and with one isotope of each element, but is held at 0.56 W/(m K).", "By the fitted force constants, the lowest optical mode at Γ is 144 cm⁻¹, with 95% of its kinetic energy on F; and the lowest mode of the waves that double the cell, at M, is 76 cm⁻¹, moving the atoms mostly perpendicular to c, with 45% of its kinetic energy on F, 43% on Rh and 12% on Mg. A mode can be low because its atoms are heavy, so these shares needn't show which atom is held most loosely.", "At 600 K its phonons are strongly damped. Heat then also shifts their frequencies, which is left out, and can change the value by a third or more.", "A separate calculation of its harmonic spectrum, by frozen waves, found no imaginary mode at its own wavevectors.", "The remaining notes are on the crystal's structure and ground state.", "The crystal lies 15 meV per atom above another structure of this formula, one from the Materials Project in space group R-3.", "Without a U, the gap in r²SCAN of a compound with moments on an open d shell can be several times too narrow.", "The ground state leaves out spin–orbit coupling, which is strong on Rh, and can change or remove the moments, and with them the order and any gap."]}, "run_times": {"this_property": ["Drawing of randomly displaced supercells: 2 s on 4 vCPUs (AMD EPYC).", "r²SCAN single point, 88 runs (spin-polarised): from 56 s (48 atoms, 3×3×3 k-mesh) to 9.2 min (80 atoms, 30 k-points) on 16 vCPUs, summing to 3.9 h.", "PBEsol+U single point, 5 runs (16 atoms, spin-polarised): from 7 s (32 k-points, light settings) to 17 s (256 k-points) on 4 vCPUs, summing to 50 s.", "PBEsol+U search for the lowest filling of the orbitals, 2 runs (16 atoms, 18 k-points, spin-polarised, light settings): 5 to 28 s each on 4 vCPUs (AMD EPYC).", "PBEsol+U relaxation (16 atoms, 75 k-points, spin-polarised, 5 steps): 18 s on 4 vCPUs (AMD EPYC).", "PBEsol+U single point with band energies (16 atoms, 256 k-points, bands at 98 k-points, spin-polarised): 17 s on 16 vCPUs (AMD EPYC).", "PBEsol+U single point with band energies (16 atoms, 256 k-points, bands at 22 k-points, spin-polarised): 35 s on 4 vCPUs (AMD EPYC).", "PBEsol+U DFPT permittivity and Born charges with their ground state (16 atoms, 150 k-points, further k-points of its own for the field's response, spin-polarised): 36 s on 16 vCPUs (AMD EPYC).", "phono3py and FourPhonon, phonon Boltzmann transport with three-phonon scattering and randomly sampled four-phonon processes, after a fit of force constants to given forces (8 atoms, 1,331 three-phonon q-points): 6.1 min on 16 vCPUs (AMD EPYC).", "Together these used 65 vCPU-hours."]}}